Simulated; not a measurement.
{"formula": "HoBi2O4Cl", "space_group": "P4/mmm", "property": "band gap under pressure", "method": {"name": "r²SCAN, from cells of slightly less and more volume with the shape and atoms relaxed, at 0 K", "program": "our DFT code", "known_error": "In our tests of r²SCAN on nine mostly stiff crystals without moments, the gap's dE/d ln V was on average 1.0 eV from the measured one and its dE/dP 7 meV per GPa, though a soft crystal's error per GPa can be many times that; none of those tests used our PAW files with 4f in the core."}, "notes": ["With 4f held in the core, the band edges are those of the other electrons, and the real crystal may have a 4f level between them.", "The slopes leave out spin–orbit coupling, which can change them.", "The remaining notes are on the crystal's structure and ground state.", "Ho is calculated as trivalent, with its 4f electrons held in the core, so their moment and levels are left out. Its PAW file is pslibrary's, regenerated with an added f projector that was set by agreement with VASP.", "The gap in r²SCAN is typically 20 to 30% too narrow, by our tests.", "With spin–orbit coupling a gap in r²SCAN is usually too narrow, so it needn't be nearer the real one than the gap without.", "The ground state's values with spin–orbit coupling are our DFT code's without it, plus the changes that VASP finds in r²SCAN, since our DFT code can't add it with our PAW files that hold 4f electrons in the core."], "caution": "The crystal's structure or ground state is in some doubt; see the notes after the results.", "structure": {"cell": {"a": 3.848, "c": 8.965}, "sites": [["Ho", "1a", 0, 0, 0], ["Bi", "2h", 0.5, 0.5, 0.2766], ["O", "4i", 0, 0.5, 0.1523], ["Cl", "1b", 0, 0, 0.5]], "relaxed_in": "r²SCAN", "starting_structure": "a measured one from the Crystallography Open Database"}, "values": {"gap_slope_with_pressure_meV_per_GPa": -19.9, "gap_slope_with_log_volume_eV": 1.41, "least_direct_gap_slope_with_log_volume_eV": 2.2, "hydrostatic_bulk_modulus_GPa": 70.7}, "ground_state": {"method": "r²SCAN", "program": "our DFT code", "energy_above_hull_meV_per_atom": 0, "band_gap_eV": 1.9, "band_gap_with_spin_orbit_eV": 1.74, "magnetic_order_without_4f_moments": "none"}, "notes_on_the_results": {"notes": ["With 2% less and more volume (steps of 0.02 in ln V), and the shape and atoms relaxed, the pressure changes by +1.50 and −1.33 GPa, which is a bulk modulus of 70.7 GPa. Each 1% of volume changes a by 0.17% and c by 0.65%.", "The r²SCAN gap changes by −26 meV when squeezed and by +30 meV when stretched, so dE/d ln V is 1.41 eV and dE/dP is −19.9 meV per GPa.", "The least direct gap changes by −46 meV when squeezed and by +43 meV when stretched, so its dE/d ln V is 2.20 eV and its dE/dP is −31.2 meV per GPa.", "The remaining notes are on the crystal's structure and ground state.", "The ground state's band edges weren't searched for again with spin–orbit coupling, so its gap with that may be too wide."]}, "run_times": {"this_property": ["Our DFT code, r²SCAN relaxation in a fixed cell, 5 runs (8 atoms, 294 k-points): from 12 s (1 step) to 24 s (4 steps) on 4 vCPUs (AMD EPYC), summing to 87 s.", "Our DFT code, r²SCAN single point with band energies, 3 runs (8 atoms, 72 k-points): from 6 s to 7 s (both of those: bands at 25 k-points) on 4 vCPUs (AMD EPYC), summing to 20 s.", "Together these used 7.1 vCPU-minutes."]}}